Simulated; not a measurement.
{"formula": "CsKBaCdBi2", "space_group": "Pmc2_1", "property": "Bader charges", "method": {"name": "r²SCAN+rVV10, with Bader's analysis of the density", "program": "our DFT code", "known_error": "In our tests on over 100 crystals, our DFT code's and VASP's mean charges of an element differed by 0.01 e in the median, and by about 0.3 e at most, in perchlorates, where our DFT code's match a calculation with all the electrons."}, "notes": ["A Bader charge is not an oxidation state: in a salt it's usually smaller, and in an alloy it also counts how the atoms share the space.", "Our own script averages the atoms' charges, and gives any maximum of the density on a bond between two like atoms of a non-metal or metalloid to those atoms.", "Electrons between the atoms, as in an electride, count as an atom's unless the density has a maximum there.", "The values leave out spin–orbit coupling."], "caution": "The crystal's structure or ground state is in some doubt; see the notes after the results.", "structure": {"cell": {"a": 5.22, "b": 10.832, "c": 8.604}, "sites": [["Cs", "2a", 0, 0.1478, 0], ["K", "2b", 0.5, 0.1261, 0.3335], ["Ba", "2a", 0, 0.4629, 0.328], ["Cd", "2b", 0.5, 0.3369, 0.6774], ["Bi", "2a", 0, 0.2058, 0.5838], ["Bi", "2b", 0.5, 0.3935, 0.0439]], "relaxed_in": "r²SCAN+rVV10", "starting_structure": "a calculated one from the Open Quantum Materials Database"}, "values": {"mean_charges_e": {"Cs": 0.61, "K": 0.74, "Ba": 1.26, "Cd": 0.06, "Bi": -1.34}, "mean_basin_volumes_Å3": {"Cs": 43.5, "K": 26.8, "Ba": 30.4, "Cd": 30.0, "Bi": 56.2}}, "ground_state": {"method": "r²SCAN+rVV10", "program": "our DFT code", "energy_above_hull_meV_per_atom": 28, "magnetic_order": "none"}, "notes_on_the_results": {"notes": ["The remaining notes are on the crystal's structure and ground state.", "The ground state's bands, in r²SCAN+rVV10, touch or overlap only slightly, and that functional can close a real gap."]}, "run_times": {"this_property": ["Our DFT code, r²SCAN+rVV10 single point with Bader charges (12 atoms, 200 k-points): 35 s on 16 vCPUs (Intel Xeon)."]}}